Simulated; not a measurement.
{"formula": "YbWN3", "space_group": "C2/c", "property": "magnetic ordering temperature, exchange couplings and magnons", "method": {"name": "r²SCAN fit to collinear orders' energies, with a classical Monte Carlo", "program": "The DFT code and UppASD 6.0.2", "known_error": "Our tests had too few crystals with such spins to give its error."}, "notes": ["These values belong to the calculated collinear order, which may well not be the real one, and another order would have others.", "The couplings are from the energies of collinear orders, with the relaxed crystal held. 26 runs were made, in cells of up to 40 atoms. The k-meshes have 32 to 75 points.", "The Curie–Weiss temperature is much rougher than an ordering temperature, and can have the wrong sign where couplings compete.", "With the same couplings, quantum spins S would have mean-field and Curie–Weiss temperatures (S + 1)/S times as large as these classical ones.", "An element's sites are numbered as they come in the structure.", "The remaining notes are on the crystal's structure and ground state.", "r²SCAN binds trivalent Yb too weakly, by about 0.6 eV for each Yb atom beyond its usual error, and divalent YbCl₂ by 0.4, in our tests against measurement. It also puts Yb's filled 4f levels too high, which narrows the gap of a compound of divalent Yb or closes it.", "Beside the open 4f shell of trivalent Ce, Eu or Yb, the gap in r²SCAN usually opens at the 4f levels, and was 4 to 8 times too narrow in our tests on five oxides.", "r²SCAN can choose the wrong magnetic order, or give one to a crystal that really has none."], "caution": "The crystal's structure or ground state is in some doubt; see the notes after the results.", "structure": {"cell": {"a": 11.008, "b": 9.525, "c": 6.195, "beta": 112.51}, "sites": [["Yb", "4e", 0, 0.0893, 0.25], ["Yb", "4e", 0, 0.7179, 0.25], ["W", "8f", 0.2078, 0.4108, 0.222], ["N", "8f", 0.1103, 0.1056, 0.6549], ["N", "8f", 0.1296, 0.243, 0.1621], ["N", "8f", 0.1427, 0.4837, 0.9187]], "relaxed_in": "r²SCAN", "starting_structure": "a guess, made by putting other elements into another crystal's structure, and relaxing or resizing it with learned potentials"}, "values": {"neel_temperature_K": null}, "ground_state": {"method": "r²SCAN", "program": "dft", "energy_above_hull_meV_per_atom": 14, "magnetic_order": "antiferromagnetic"}, "notes_on_the_results": {"notes": ["Because of the f moments of Yb, none of the figures below is given as a value.", "They are fitted to E = −Σ J e·e over pairs of unit vectors, so a positive J favours parallel spins. There are 16 couplings, out to 7.3 Å, which take in those of longer bonds. Of the couplings, 6 are too small to tell from none, and taken as none. The fit misses the energies by 0.10 meV per spin, where those energies span 4.8 meV per spin. So large a misfit could hide weak couplings that matter, so the results are rough. The spins are Yb1 1.0 and Yb2 1.0 μB, by the orders' net moments. Spin–orbit coupling is left out, and the functional describes the f moments of Yb badly, so what follows may be far from the truth.", "The chief couplings in meV, each with the first atom's number of such neighbours and how their spins lie: Yb1–Yb2 +0.38 (1 at 3.54 Å, parallel), +1.18 (2 at 3.60 Å, half opposed), +0.11 (2 at 5.64 Å, half opposed), −0.54 (2 at 5.95 Å, opposed), +0.13 (2 at 7.13 Å, opposed); Yb2–Yb2 +0.13 (2 at 5.22 Å, opposed), −1.59 (2 at 6.20 Å, opposed), −0.74 (2 at 6.20 Å, half opposed); Yb1–Yb1 +0.23 (2 at 6.02 Å, parallel), +0.15 (4 at 7.28 Å, half opposed).", "All of one atom's couplings add up to: Yb1 +1.68, Yb2 +4.14 meV. In such a sum each counts as positive where it favours this order. In the model, parallel spins lie 1.2 meV per spin above this order, with the structure held.", "Cooled in UppASD, the model ends in a spiral or canted state, 0.30 meV per spin below this order. That gain is 17.2% of the cooled state's energy. In that state the Yb1–Yb2 pairs at 3.60 Å that are opposed in this order have a mean cosine of +0.42, and the Yb2–Yb2 pairs at 6.20 Å that are opposed in this order have a mean cosine of −0.56.", "In a classical Monte Carlo (UppASD) the cooled state orders at 7.0 K, against 16 K in mean field. That state isn't the collinear order that was calculated. The Curie–Weiss temperature is +1.7 K for these classical spins.", "The remaining notes are on the crystal's structure and ground state.", "The crystal lies 14 meV per atom above another structure of this formula, one built by analogy with a form of LuWN₃, in space group P2_1/m.", "The ground state's band edges weren't searched for again with spin–orbit coupling, so its gap with that may be too wide."]}, "run_times": {"this_property": ["r²SCAN single point, 26 runs (spin-polarised): from 16 s (20 atoms, 75 k-points) to 1.9 min (40 atoms, 36 k-points) on 16 vCPUs (Intel Xeon), summing to 19 min.", "UppASD, classical Heisenberg Monte Carlo temperature scan with the model's ground state (8 spins and 60 couplings per cell, supercells of some thousands of spins): 51 s on 16 vCPUs (AMD EPYC).", "Together these used 5.3 vCPU-hours."]}}